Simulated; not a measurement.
{"formula": "K3AlAs2", "space_group": "P-1", "property": "point defect", "of": {"defect": "Al on As's site", "site": ["As", "2i", 0.3023, 0.6635, 0.8147]}, "method": {"name": "r²SCAN+rVV10 supercell at one k-point, searched from several starting structures in PBEsol, corrected for its size, and set against HSE06's band edges", "program": "VASP 6.6.1, with our DFT code for the band edges and the permittivity, and pydefect 0.10.1 for the correction"}, "caution": "Some of these results are doubtful; see the notes after them.", "structure": {"cell": {"a": 8.983, "b": 12.05, "c": 15.443, "alpha": 96.96, "beta": 106.77, "gamma": 108}, "sites": [["K", "2i", 0.0122, 0.2611, 0.317], ["K", "2i", 0.0182, 0.101, 0.6941], ["K", "2i", 0.0698, 0.3923, 0.5897], ["K", "2i", 0.1531, 0.5812, 0.9757], ["K", "2i", 0.1701, 0.0747, 0.1562], ["K", "2i", 0.2157, 0.5809, 0.257], ["K", "2i", 0.3061, 0.8743, 0.9796], ["K", "2i", 0.3323, 0.7443, 0.6179], ["K", "2i", 0.3847, 0.3994, 0.8519], ["K", "2i", 0.3994, 0.8793, 0.4155], ["K", "2i", 0.4198, 0.0698, 0.7543], ["K", "2i", 0.4643, 0.4178, 0.3086], ["Al", "2i", 0.0867, 0.2318, 0.9468], ["Al", "2i", 0.1683, 0.1109, 0.5098], ["Al", "2i", 0.4173, 0.3559, 0.5088], ["Al", "2i", 0.4287, 0.2815, 0.0771], ["As", "2i", 0.1337, 0.9061, 0.54], ["As", "2i", 0.172, 0.7942, 0.1586], ["As", "2i", 0.2269, 0.373, 0.0948], ["As", "2i", 0.2775, 0.1284, 0.9315], ["As", "2i", 0.2852, 0.5112, 0.4614], ["As", "2i", 0.3023, 0.6635, 0.8147], ["As", "2i", 0.3071, 0.1582, 0.3916], ["As", "2i", 0.3661, 0.2797, 0.646]], "relaxed_in": "r²SCAN+rVV10", "starting_structure": "a measured one from the Crystallography Open Database"}, "values": {"host_band_gap_eV": 1.16, "stable_charges": [1, 0, -1], "transition_levels": [{"charges": "+1/0", "above_valence_band_eV": 0.13, "below_conduction_band_eV": 1.02}, {"charges": "0/-1", "above_valence_band_eV": 0.73, "below_conduction_band_eV": 0.42}], "formation_energy_with_fermi_level_at_valence_band_top_eV": {"+1": 1.28, "0": 1.41, "-1": 2.15, "-2": 3.79}, "formation_energy_with_fermi_level_in_mid_gap_eV": 1.41, "growth_for_these_energies": {"favours_the_defect": "most", "chemical_potentials_from_elements_at_0_K_eV": {"Al": 0.0, "As": -1.88}, "in_equilibrium_with": ["elemental Al", "solid K₆AlAs₃ (structure by analogy)"]}, "opposite_growth": {"chemical_potentials_from_elements_at_0_K_eV": {"Al": -1.1, "As": -0.68}, "in_equilibrium_with": ["solid K₃Al₂As₃ from the Materials Project", "solid K₅As₄ from the Materials Project"], "adds_to_formation_energy_eV": 2.3}, "unpaired_electrons": {"+1": 1, "0": 2, "-1": 1}, "capture_of_a_carrier": {"charge_before": -1, "captures": "hole", "zero_phonon_line_eV": 0.73, "relaxation_energy_eV": 0.27, "mean_phonon_energy_meV": 27, "huang_rhys_factor": 10.3, "classical_barrier_to_nonradiative_capture_eV": 0.19, "emission_peak_if_radiative_eV": 0.46, "emission_width_at_300_K_eV": 0.29}}, "ground_state": {"method": "r²SCAN+rVV10", "program": "our DFT code", "energy_above_hull_meV_per_atom": 0, "magnetic_order": "none"}, "notes_on_the_results": {"notes": ["Charges from +2 to −2 were calculated, in a supercell of 96 atoms whose images lie 12.6 Å apart. There, at one mean-value k-point, away from Γ, VASP relaxed 18 defect structures with PBEsol, and then, with r²SCAN+rVV10, the best at each charge that the defect held. A relaxation stops, often at its first step in the second functional, once it is predicted to gain under 4 meV more in the first or 8 meV in the second, and that gain is counted. One that runs out of steps may have up to 50 meV left. The size correction (after Kumagai and Oba) uses a static permittivity of 9.0 to 13.5 by axis. Of three sites it is on the one that is lowest at a charge of −2, by 0.99 and 1.02 eV in PBEsol. Its other charges were started only there, and on another site its levels may differ. Of the eight sites that As has, only three were calculated.", "Aligned by the mean electrostatic potential, HSE06's valence-band top lies 0.24 eV below r²SCAN+rVV10's, and its conduction-band bottom 0.10 eV above r²SCAN+rVV10's, whose gap is 0.81 eV with the supercell's settings. Unless it is said below, a deep level stays put while those edges move, so its depth changes by that edge's shift.", "At a charge of −1, with one unpaired electron and 57% of the atoms' spin on one Al and two K, it has 1 Al at 2.53 Å and 6 K at 3.38 to 3.58 Å, where As had 1 Al at 2.34 Å and 6 K at 3.26 to 3.56 Å. At a charge of 0, with two unpaired electrons, it has 1 Al at 2.60 Å and 6 K at 3.39 to 3.66 Å, where As had 1 Al at 2.34 Å and 6 K at 3.26 to 3.56 Å. At a charge of +1, with one unpaired electron and 55% of the atoms' spin on one Al, one K and one As, it has 1 Al at 2.48 Å, 1 As at 2.74 Å and 2 K at 3.39 to 3.49 Å, where As had 1 Al at 2.34 Å and 3 K at 3.26 to 3.48 Å (of which 1 K is now 3.74 Å away), and lies 0.6 Å off the site, and one Al atom has moved 1.3 Å off its site.", "At a charge of −1 the defect can capture a hole from the valence-band top, which frees 0.73 eV. The atoms then move, by 2.8 amu^½ Å in mass-weighted distance, and give 0.27 eV to phonons, so the emission peaks at 0.46 eV. Of that relaxation, 0.12 eV is the correction for the cell's size, mostly for the ions' polarisation beyond it. The motion and its forces are only those within the cell. By the forces that set off that motion, the phonons' mean energy is 27 meV, and so the Huang–Rhys factor is 10. That makes the band 0.20 eV wide at half its height in the cold, and 0.29 eV at 300 K. The two states' parabolas cross 0.19 eV up, which is the classical barrier to capture without light. Any error in HSE06's gap passes into these energies. Stiff modes rule the phonons' mean energy, so the Huang–Rhys factor is a lower bound. In our tests in GaN, this method's emission peaks were 0.15 to 0.9 eV too low.", "These numbers aren't settled, and are only for information. With the Fermi level at the valence-band top, the formation energy came out at 1.55 eV at a charge of +2.", "The level (+1/0) lies inside r²SCAN's own valence band, and would leave the gap if it moved with that edge to HSE06's. Each charge's spin was chosen at a k-point that splits degenerate levels, and in PBEsol unless another came close there, so a higher one may be the true one. Only the nearest neighbours are listed, so longer bonds may be left out.", "Another form of this crystal is 3 meV per atom lower, so this one may be unstable to a distortion that this supercell can't hold.", "The remaining notes are on the crystal's structure and ground state.", "At its size, the gap in r²SCAN+rVV10 is typically 20 to 40% too narrow, by our tests, and can be under half the real one."], "on_the_method": {"known_error": "This sort of defect wasn't checked systematically, but donors' levels deeper than 0.1 eV were 0.4 eV from measured ones on average, and anion vacancies' 0.6 eV; formation energies were 0.5 eV off for Schottky and Frenkel pairs, nearly all in halides, and a like calculation of neutral oxygen vacancies was 0.8 eV off."}}, "run_times": {"this_property": ["Our DFT code, r²SCAN single point, 2 runs (48 atoms): 19 s (8 k-points) and 29 s (30 k-points) on 16 vCPUs.", "Our DFT code, r²SCAN single point with band energies, 3 runs (48 atoms, 18 k-points): from 20 s (bands at 7 k-points) to 2.4 min (bands at 94 k-points) on 16 vCPUs, summing to 3.6 min.", "Our DFT code, HSE06 single point (48 atoms, 4 k-points): 14 min on 32 vCPUs (Intel Xeon).", "Our DFT code, r²SCAN DFPT Γ-point phonons, permittivity and Born charges with their ground state (48 atoms, 18 k-points, further k-points of its own for the field's response): 93 min on 16 vCPUs (Intel Xeon).", "pydefect, finite-size charge corrections, 18 runs: 2 to 3 s each on 4 vCPUs (AMD EPYC), summing to 41 s.", "Its runs, timed or not, include those on the perfect crystal, and any on an element, but not those behind its hull of competing phases."]}}